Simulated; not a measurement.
{"material": "amorphous P₀.₇La₀.₃O₂.₂ on 4H-SiC", "family": "amorphous insulators on GaN and silicon carbide", "design": {"channel": "4H-SiC", "host": "P", "guest": "La", "share": 0.3, "nitrogen": 0}, "what": "one periodic stack of amorphous P₀.₇La₀.₃O₂.₂ and 4H-SiC(0001), with two interfaces", "formula": "La9C120H24O78P21Si120", "method": "Quenched from the melt with the learned potential PET-MAD, and partly relaxed in r²SCAN with the channel's inner planes held. The barriers use this stack's line-up, HSE06 edges for the channel, and dielectric-dependent PBE0 edges for the vibrating glass. The channel is two mirrored halves, whose backs are capped with hydrogen and face each other across a gap.", "check_against_measurements": {"summary": "Barriers for holes were compared with 18 photoemission values from three groups, mostly of simple oxides on GaN. A change of insulator within one group's values was 0.63 eV off, against 1.03 eV for predicting no change, but among the metal oxides alone it was hardly better than predicting no change. Barriers for electrons failed the same check (1.6 eV off, no better than no change), and oxynitrides, the interface's own dipole and the other properties are unchecked.", "properties": {"barrier for holes": {"bar": "missed, with an error in a change of 0.63 eV, where 0.5 was allowed and predicting no change gives 1.03", "least_change_taken_as_resolved": "0.65 eV"}}, "failed": {"barrier for electrons": "an error in a change of 1.63 eV, against a bar of 0.50 and 1.60 for predicting no change"}}, "known_limit": "Against 12 measured cases on GaN and SiC, ten of this method's conduction edges were within about 0.8 eV, as often high as low. MgO's was about 3 eV too low, and that of an oxide of Al and Ti 1.5 eV too high. So a change in the barrier for electrons between insulators was no better than predicting none.", "caveats": ["By our own rule, a cell is partly crystallised if its cations' strongest Bragg peak is over half a perfect crystal's. Glassy ones have 0.15 to 0.4 of it, and some lie between.", "The hybrid's gaps of these glasses can miss those of real films by about 2 eV either way. Silica's is 9.9 eV against a measured 8.9 (Afanas'ev and Stesmans, 2000), and MgO's barriers on GaN are 2.3 eV for holes and 0.1 for electrons, against a measured 1.2 and 2.8 (Supardan and colleagues, 2019)."], "quench_ps": 14.1, "partly_crystallised": false, "strongest_bragg_peak_of_the_cations": 0.257, "barriers_ev": {"electrons": 2.496, "holes": 3.115}, "r2scan_gap_at_one_k_point_ev": 2.13, "largest_force_left_ev_angstrom": 0.089, "structure_from_learned_potential": {"lattice_angstrom": [[9.228, 5.328, 0.0], [-9.228, 5.328, 0.0], [0.0, 0.0, 47.462]], "sites_fractional": [["Si", 0.0004, 0.4981, 0.5769], ["Si", 0.1691, 0.8338, 0.5757], ["Si", 0.9941, 0.9954, 0.5779], ["Si", 0.1635, 0.3343, 0.5769], ["Si", 0.3355, 0.6685, 0.5788], ["Si", 0.3285, 0.157, 0.5772], ["Si", 0.5007, 0.5015, 0.5786], ["Si", 0.6636, 0.8442, 0.5761], ["Si", 0.4962, 0.9971, 0.5761], ["Si", 0.6642, 0.3401, 0.5801], ["Si", 0.836, 0.675, 0.5782], ["Si", 0.837, 0.1699, 0.5773], ["C", 0.1658, 0.6648, 0.5646], ["C", 0.333, 0.9991, 0.5619], ["C", 0.1644, 0.1652, 0.5658], ["C", 0.3339, 0.4994, 0.5653], ["C", 0.4946, 0.833, 0.5623], ["C", 0.4964, 0.3316, 0.5658], ["C", 0.6656, 0.6705, 0.5654], ["C", 0.8355, 0.0046, 0.5632], ["C", 0.6667, 0.1705, 0.5667], ["C", 0.8323, 0.5027, 0.566], ["C", 0.0018, 0.8348, 0.5637], ["C", 0.9997, 0.3342, 0.5625], ["Si", 0.1668, 0.6662, 0.5246], ["Si", 0.3332, 0.9996, 0.5233], ["Si", 0.1659, 0.1661, 0.5249], ["Si", 0.3339, 0.5002, 0.5249], ["Si", 0.4984, 0.833, 0.5237], ["Si", 0.4994, 0.3329, 0.5249], ["Si", 0.6662, 0.6672, 0.5249], ["Si", 0.8341, 0.0012, 0.5241], ["Si", 0.6668, 0.1678, 0.5251], ["Si", 0.8329, 0.5004, 0.5251], ["Si", 0.0001, 0.8335, 0.5242], ["Si", 0.0, 0.3333, 0.5237], ["C", 0.1667, 0.5, 0.5112], ["C", 0.3333, 0.8333, 0.5112], ["C", 0.1667, 1.0, 0.5112], ["C", 0.3333, 0.3333, 0.5112], ["C", 0.5, 0.6667, 0.5112], ["C", 0.5, 0.1667, 0.5112], ["C", 0.6667, 0.5, 0.5112], ["C", 0.8333, 0.8333, 0.5112], ["C", 0.6667, 1.0, 0.5112], ["C", 0.8333, 0.3333, 0.5112], ["C", 0.0, 0.6667, 0.5112], ["C", 0.0, 0.1667, 0.5112], ["Si", 0.1667, 0.5, 0.4713], ["Si", 0.3333, 0.8333, 0.4713], ["Si", 0.1667, 1.0, 0.4713], ["Si", 0.3333, 0.3333, 0.4713], ["Si", 0.5, 0.6667, 0.4713], ["Si", 0.5, 0.1667, 0.4713], ["Si", 0.6667, 0.5, 0.4713], ["Si", 0.8333, 0.8333, 0.4713], ["Si", 0.6667, 1.0, 0.4713], ["Si", 0.8333, 0.3333, 0.4713], ["Si", 0.0, 0.6667, 0.4713], ["Si", 0.0, 0.1667, 0.4713], ["C", 0.1667, 0.6667, 0.458], ["C", 0.3333, 0.0, 0.458], ["C", 0.1667, 0.1667, 0.458], ["C", 0.3333, 0.5, 0.458], ["C", 0.5, 0.8333, 0.458], ["C", 0.5, 0.3333, 0.458], ["C", 0.6667, 0.6667, 0.458], ["C", 0.8333, 0.0, 0.458], ["C", 0.6667, 0.1667, 0.458], ["C", 0.8333, 0.5, 0.458], ["C", 0.0, 0.8333, 0.458], ["C", 0.0, 0.3333, 0.458], ["Si", 0.1667, 0.6667, 0.4182], ["Si", 0.3333, 0.0, 0.4182], ["Si", 0.1667, 0.1667, 0.4182], ["Si", 0.3333, 0.5, 0.4182], ["Si", 0.5, 0.8333, 0.4182], ["Si", 0.5, 0.3333, 0.4182], ["Si", 0.6667, 0.6667, 0.4182], ["Si", 0.8333, 0.0, 0.4182], ["Si", 0.6667, 0.1667, 0.4182], ["Si", 0.8333, 0.5, 0.4182], ["Si", 0.0, 0.8333, 0.4182], ["Si", 0.0, 0.3333, 0.4182], ["C", 1.0, 0.5, 0.4051], ["C", 0.1667, 0.8333, 0.4051], ["C", 0.0, 0.0, 0.4051], ["C", 0.1667, 0.3333, 0.4051], ["C", 0.3333, 0.6667, 0.4051], ["C", 0.3333, 0.1667, 0.4051], ["C", 0.5, 0.5, 0.4051], ["C", 0.6667, 0.8333, 0.4051], ["C", 0.5, 1.0, 0.4051], ["C", 0.6667, 0.3333, 0.4051], ["C", 0.8333, 0.6667, 0.4051], ["C", 0.8333, 0.1667, 0.4051], ["Si", 1.0, 0.5, 0.3652], ["Si", 0.1667, 0.8333, 0.3652], ["Si", 0.0, 0.0, 0.3652], ["Si", 0.1667, 0.3333, 0.3652], ["Si", 0.3333, 0.6667, 0.3652], ["Si", 0.3333, 0.1667, 0.3652], ["Si", 0.5, 0.5, 0.3652], ["Si", 0.6667, 0.8333, 0.3652], ["Si", 0.5, 1.0, 0.3652], ["Si", 0.6667, 0.3333, 0.3652], ["Si", 0.8333, 0.6667, 0.3652], ["Si", 0.8333, 0.1667, 0.3652], ["C", 0.1667, 0.6667, 0.3519], ["C", 0.3333, 0.0, 0.3519], ["C", 0.1667, 0.1667, 0.3519], ["C", 0.3333, 0.5, 0.3519], ["C", 0.5, 0.8333, 0.3519], ["C", 0.5, 0.3333, 0.3519], ["C", 0.6667, 0.6667, 0.3519], ["C", 0.8333, 0.0, 0.3519], ["C", 0.6667, 0.1667, 0.3519], ["C", 0.8333, 0.5, 0.3519], ["C", 0.0, 0.8333, 0.3519], ["C", 0.0, 0.3333, 0.3519], ["H", 0.1667, 0.6667, 0.3294], ["H", 0.3333, 0.0, 0.3294], ["H", 0.1667, 0.1667, 0.3294], ["H", 0.3333, 0.5, 0.3294], ["H", 0.5, 0.8333, 0.3294], ["H", 0.5, 0.3333, 0.3294], ["H", 0.6667, 0.6667, 0.3294], ["H", 0.8333, 0.0, 0.3294], ["H", 0.6667, 0.1667, 0.3294], ["H", 0.8333, 0.5, 0.3294], ["H", 0.0, 0.8333, 0.3294], ["H", 0.0, 0.3333, 0.3294], ["Si", 0.9982, 0.503, 0.002], ["Si", 0.1596, 0.8295, 0.0032], ["Si", 0.9967, 0.0027, 0.9981], ["Si", 0.17, 0.3371, 0.9996], ["Si", 0.3296, 0.6695, 0.0017], ["Si", 0.333, 0.1614, 0.0001], ["Si", 0.4933, 0.496, 0.9998], ["Si", 0.664, 0.8384, 0.9966], ["Si", 0.4982, 0.0017, 0.0015], ["Si", 0.6659, 0.3367, 0.0012], ["Si", 0.8343, 0.6677, 0.0009], ["Si", 0.8295, 0.1689, 0.9974], ["C", 0.1631, 0.6662, 0.0153], ["C", 0.3293, 0.9966, 0.0139], ["C", 0.1679, 0.1684, 0.0117], ["C", 0.3324, 0.5019, 0.0136], ["C", 0.4999, 0.8356, 0.0132], ["C", 0.4952, 0.3316, 0.0133], ["C", 0.6637, 0.6668, 0.0101], ["C", 0.8301, 0.0019, 0.0118], ["C", 0.6649, 0.168, 0.0133], ["C", 0.833, 0.5025, 0.0147], ["C", 0.9963, 0.8363, 0.0139], ["C", 0.0006, 0.3348, 0.0114], ["Si", 0.1659, 0.6663, 0.0542], ["Si", 0.3328, 0.9996, 0.0537], ["Si", 0.1669, 0.1671, 0.0525], ["Si", 0.3331, 0.4998, 0.0533], ["Si", 0.5011, 0.8344, 0.053], ["Si", 0.4987, 0.333, 0.0532], ["Si", 0.6662, 0.6671, 0.0522], ["Si", 0.8322, 0.0002, 0.052], ["Si", 0.6668, 0.1665, 0.053], ["Si", 0.8335, 0.5007, 0.0538], ["Si", 0.9989, 0.834, 0.0535], ["Si", 0.0, 0.3331, 0.0526], ["C", 0.1667, 0.5, 0.0662], ["C", 0.3333, 0.8333, 0.0662], ["C", 0.1667, 1.0, 0.0662], ["C", 0.3333, 0.3333, 0.0662], ["C", 0.5, 0.6667, 0.0662], ["C", 0.5, 0.1667, 0.0662], ["C", 0.6667, 0.5, 0.0662], ["C", 0.8333, 0.8333, 0.0662], ["C", 0.6667, 1.0, 0.0662], ["C", 0.8333, 0.3333, 0.0662], ["C", 0.0, 0.6667, 0.0662], ["C", 0.0, 0.1667, 0.0662], ["Si", 0.1667, 0.5, 0.1061], ["Si", 0.3333, 0.8333, 0.1061], ["Si", 0.1667, 1.0, 0.1061], ["Si", 0.3333, 0.3333, 0.1061], ["Si", 0.5, 0.6667, 0.1061], ["Si", 0.5, 0.1667, 0.1061], ["Si", 0.6667, 0.5, 0.1061], ["Si", 0.8333, 0.8333, 0.1061], ["Si", 0.6667, 1.0, 0.1061], ["Si", 0.8333, 0.3333, 0.1061], ["Si", 0.0, 0.6667, 0.1061], ["Si", 0.0, 0.1667, 0.1061], ["C", 0.1667, 0.6667, 0.1194], ["C", 0.3333, 0.0, 0.1194], ["C", 0.1667, 0.1667, 0.1194], ["C", 0.3333, 0.5, 0.1194], ["C", 0.5, 0.8333, 0.1194], ["C", 0.5, 0.3333, 0.1194], ["C", 0.6667, 0.6667, 0.1194], ["C", 0.8333, 0.0, 0.1194], ["C", 0.6667, 0.1667, 0.1194], ["C", 0.8333, 0.5, 0.1194], ["C", 0.0, 0.8333, 0.1194], ["C", 0.0, 0.3333, 0.1194], ["Si", 0.1667, 0.6667, 0.1592], ["Si", 0.3333, 0.0, 0.1592], ["Si", 0.1667, 0.1667, 0.1592], ["Si", 0.3333, 0.5, 0.1592], ["Si", 0.5, 0.8333, 0.1592], ["Si", 0.5, 0.3333, 0.1592], ["Si", 0.6667, 0.6667, 0.1592], ["Si", 0.8333, 0.0, 0.1592], ["Si", 0.6667, 0.1667, 0.1592], ["Si", 0.8333, 0.5, 0.1592], ["Si", 0.0, 0.8333, 0.1592], ["Si", 0.0, 0.3333, 0.1592], ["C", 1.0, 0.5, 0.1723], ["C", 0.1667, 0.8333, 0.1723], ["C", 0.0, 0.0, 0.1723], ["C", 0.1667, 0.3333, 0.1723], ["C", 0.3333, 0.6667, 0.1723], ["C", 0.3333, 0.1667, 0.1723], ["C", 0.5, 0.5, 0.1723], ["C", 0.6667, 0.8333, 0.1723], ["C", 0.5, 1.0, 0.1723], ["C", 0.6667, 0.3333, 0.1723], ["C", 0.8333, 0.6667, 0.1723], ["C", 0.8333, 0.1667, 0.1723], ["Si", 1.0, 0.5, 0.2122], ["Si", 0.1667, 0.8333, 0.2122], ["Si", 0.0, 0.0, 0.2122], ["Si", 0.1667, 0.3333, 0.2122], ["Si", 0.3333, 0.6667, 0.2122], ["Si", 0.3333, 0.1667, 0.2122], ["Si", 0.5, 0.5, 0.2122], ["Si", 0.6667, 0.8333, 0.2122], ["Si", 0.5, 1.0, 0.2122], ["Si", 0.6667, 0.3333, 0.2122], ["Si", 0.8333, 0.6667, 0.2122], ["Si", 0.8333, 0.1667, 0.2122], ["C", 0.1667, 0.6667, 0.2255], ["C", 0.3333, 0.0, 0.2255], ["C", 0.1667, 0.1667, 0.2255], ["C", 0.3333, 0.5, 0.2255], ["C", 0.5, 0.8333, 0.2255], ["C", 0.5, 0.3333, 0.2255], ["C", 0.6667, 0.6667, 0.2255], ["C", 0.8333, 0.0, 0.2255], ["C", 0.6667, 0.1667, 0.2255], ["C", 0.8333, 0.5, 0.2255], ["C", 0.0, 0.8333, 0.2255], ["C", 0.0, 0.3333, 0.2255], ["H", 0.1667, 0.6667, 0.248], ["H", 0.3333, 0.0, 0.248], ["H", 0.1667, 0.1667, 0.248], ["H", 0.3333, 0.5, 0.248], ["H", 0.5, 0.8333, 0.248], ["H", 0.5, 0.3333, 0.248], ["H", 0.6667, 0.6667, 0.248], ["H", 0.8333, 0.0, 0.248], ["H", 0.6667, 0.1667, 0.248], ["H", 0.8333, 0.5, 0.248], ["H", 0.0, 0.8333, 0.248], ["H", 0.0, 0.3333, 0.248], ["O", 0.4543, 0.4175, 0.8791], ["P", 0.9026, 0.8358, 0.6339], ["O", 0.3332, 0.3716, 0.8088], ["P", 0.004, 0.6723, 0.954], ["O", 0.5144, 0.4984, 0.6144], ["O", 0.9726, 0.951, 0.8991], ["O", 0.1392, 0.339, 0.7126], ["P", 0.258, 0.7617, 0.7062], ["O", 0.468, 0.9936, 0.6106], ["O", 0.6178, 0.3107, 0.8715], ["O", 0.9492, 0.3961, 0.7366], ["O", 0.4823, 0.8447, 0.8427], ["O", 0.4841, 0.8485, 0.7515], ["O", 0.0364, 0.717, 0.7846], ["P", 0.0036, 0.3377, 0.6255], ["O", 0.3425, 0.1361, 0.965], ["O", 0.8684, 0.1876, 0.7034], ["O", 0.9957, 0.5294, 0.9664], ["P", 0.5153, 0.9694, 0.8659], ["O", 0.1382, 0.3348, 0.6115], ["O", 0.346, 0.5407, 0.9245], ["O", 0.1096, 0.3839, 0.8216], ["O", 0.7574, 0.9402, 0.7219], ["La", 0.3721, 0.1936, 0.7891], ["O", 0.457, 0.0743, 0.7602], ["O", 0.4813, 0.4799, 0.6988], ["La", 0.7715, 0.3432, 0.9283], ["O", 0.135, 0.8027, 0.9683], ["O", 0.6539, 0.9949, 0.6775], ["O", 0.2319, 0.6628, 0.8622], ["O", 0.848, 0.6974, 0.6122], ["O", 0.2425, 0.4998, 0.7764], ["O", 0.7017, 0.7182, 0.6955], ["O", 0.5242, 0.1737, 0.9255], ["O", 0.3556, 0.7162, 0.6912], ["O", 0.6992, 0.5741, 0.8569], ["O", 0.4638, 0.476, 0.9643], ["O", 0.315, 0.6704, 0.9684], ["La", 0.1174, 0.8837, 0.8851], ["O", 0.3618, 0.9299, 0.716], ["O", 0.4829, 0.0039, 0.966], ["O", 0.8921, 0.8125, 0.7347], ["O", 0.0116, 0.6658, 0.9228], ["La", 0.8864, 0.0491, 0.9268], ["O", 0.0501, 0.7756, 0.8379], ["O", 0.3399, 0.9693, 0.6553], ["O", 0.199, 0.9708, 0.8031], ["O", 0.1268, 0.0801, 0.7149], ["P", 0.6649, 0.2675, 0.8431], ["P", 0.1545, 0.2075, 0.7307], ["O", 0.4475, 0.292, 0.6512], ["P", 0.4754, 0.9746, 0.7407], ["P", 0.2514, 0.453, 0.8059], ["O", 0.3188, 0.116, 0.6114], ["P", 0.7472, 0.7862, 0.7261], ["O", 0.1914, 0.3263, 0.8823], ["O", 0.8982, 0.2592, 0.9023], ["O", 0.3487, 0.6714, 0.6122], ["O", 0.3794, 0.9726, 0.8693], ["P", 0.3054, 0.2907, 0.8902], ["O", 0.0137, 0.8447, 0.653], ["O", 0.2118, 0.6731, 0.7342], ["La", 0.3789, 0.5822, 0.7352], ["O", 0.9727, 0.9721, 0.6118], ["O", 0.2817, 0.1465, 0.8824], ["O", 0.828, 0.1835, 0.9637], ["O", 0.6316, 0.0842, 0.7258], ["O", 0.7353, 0.5089, 0.7083], ["O", 0.3028, 0.9359, 0.9282], ["O", 0.9986, 0.0077, 0.9646], ["O", 0.1934, 0.3518, 0.9635], ["O", 0.0057, 0.3408, 0.6561], ["La", 0.9684, 0.6394, 0.7352], ["O", 0.767, 0.8234, 0.6463], ["O", 0.32, 0.2998, 0.9248], ["O", 0.5832, 0.9394, 0.891], ["O", 0.5673, 0.2551, 0.8194], ["O", 0.1206, 0.7465, 0.6947], ["P", 0.9831, 0.2878, 0.7258], ["O", 0.2599, 0.775, 0.813], ["P", 0.6376, 0.5424, 0.6911], ["P", 0.4095, 0.0683, 0.9447], ["O", 0.6392, 0.109, 0.8508], ["O", 0.6649, 0.5335, 0.658], ["O", 0.8663, 0.2011, 0.6119], ["O", 0.6571, 0.3708, 0.6153], ["O", 0.6275, 0.6971, 0.7464], ["P", 0.3315, 0.425, 0.9442], ["O", 0.6568, 0.8911, 0.6074], ["O", 0.1942, 0.8488, 0.6103], ["O", 0.8653, 0.6703, 0.9655], ["O", 0.0043, 0.186, 0.7474], ["O", 0.3578, 0.6081, 0.8225], ["P", 0.5607, 0.4102, 0.6352], ["O", 0.6768, 0.4909, 0.9089], ["O", 0.2846, 0.2899, 0.7493], ["O", 0.8242, 0.3582, 0.8393], ["La", 0.5281, 0.7882, 0.6455], ["P", 0.6251, 0.4672, 0.879], ["P", 0.1204, 0.8083, 0.8094], ["O", 0.6697, 0.354, 0.9683], ["P", 0.719, 0.0426, 0.7052], ["O", 0.0016, 0.4727, 0.6115], ["P", 0.326, 0.9828, 0.6251], ["La", 0.4487, 0.7937, 0.9323], ["O", 0.6506, 0.8456, 0.9622], ["P", 0.3226, 0.7194, 0.836], ["La", 0.0313, 0.4002, 0.8667]]}, "structure_after_r2scan": {"lattice_angstrom": [[9.228, 5.328, 0.0], [-9.228, 5.328, 0.0], [0.0, 0.0, 47.462]], "sites_fractional": [["Si", 0.0012, 0.4971, 0.577], ["Si", 0.1693, 0.8328, 0.5758], ["Si", 0.9925, 0.992, 0.5781], ["Si", 0.1639, 0.3329, 0.5774], ["Si", 0.3378, 0.6675, 0.5789], ["Si", 0.3295, 0.1571, 0.5773], ["Si", 0.5046, 0.5004, 0.5793], ["Si", 0.6657, 0.8462, 0.5763], ["Si", 0.4977, 0.9962, 0.5758], ["Si", 0.6658, 0.3363, 0.5792], ["Si", 0.8376, 0.6721, 0.5779], ["Si", 0.8372, 0.1678, 0.5773], ["C", 0.1672, 0.6643, 0.5649], ["C", 0.3335, 0.9986, 0.5621], ["C", 0.1641, 0.1635, 0.5664], ["C", 0.3357, 0.4977, 0.5659], ["C", 0.4954, 0.8317, 0.5622], ["C", 0.4978, 0.3306, 0.5657], ["C", 0.6676, 0.6709, 0.566], ["C", 0.8373, 0.0042, 0.5629], ["C", 0.6676, 0.1685, 0.5662], ["C", 0.8333, 0.5007, 0.5657], ["C", 0.0025, 0.8334, 0.5636], ["C", 0.0006, 0.3333, 0.5627], ["Si", 0.167, 0.6661, 0.5247], ["Si", 0.3332, 0.9995, 0.5235], ["Si", 0.1657, 0.1657, 0.5251], ["Si", 0.3342, 0.4998, 0.5252], ["Si", 0.4984, 0.8326, 0.5237], ["Si", 0.4993, 0.3326, 0.525], ["Si", 0.6664, 0.6675, 0.5252], ["Si", 0.8345, 0.0012, 0.524], ["Si", 0.6671, 0.1673, 0.525], ["Si", 0.8333, 0.5, 0.525], ["Si", 0.0003, 0.8334, 0.5242], ["Si", 0.0002, 0.3331, 0.5239], ["C", 0.1667, 0.5, 0.5112], ["C", 0.3333, 0.8333, 0.5112], ["C", 0.1667, 1.0, 0.5112], ["C", 0.3333, 0.3333, 0.5112], ["C", 0.5, 0.6667, 0.5112], ["C", 0.5, 0.1667, 0.5112], ["C", 0.6667, 0.5, 0.5112], ["C", 0.8333, 0.8333, 0.5112], ["C", 0.6667, 1.0, 0.5112], ["C", 0.8333, 0.3333, 0.5112], ["C", 0.0, 0.6667, 0.5112], ["C", 0.0, 0.1667, 0.5112], ["Si", 0.1667, 0.5, 0.4713], ["Si", 0.3333, 0.8333, 0.4713], ["Si", 0.1667, 1.0, 0.4713], ["Si", 0.3333, 0.3333, 0.4713], ["Si", 0.5, 0.6667, 0.4713], ["Si", 0.5, 0.1667, 0.4713], ["Si", 0.6667, 0.5, 0.4713], ["Si", 0.8333, 0.8333, 0.4713], ["Si", 0.6667, 1.0, 0.4713], ["Si", 0.8333, 0.3333, 0.4713], ["Si", 0.0, 0.6667, 0.4713], ["Si", 0.0, 0.1667, 0.4713], ["C", 0.1667, 0.6667, 0.458], ["C", 0.3333, 0.0, 0.458], ["C", 0.1667, 0.1667, 0.458], ["C", 0.3333, 0.5, 0.458], ["C", 0.5, 0.8333, 0.458], ["C", 0.5, 0.3333, 0.458], ["C", 0.6667, 0.6667, 0.458], ["C", 0.8333, 0.0, 0.458], ["C", 0.6667, 0.1667, 0.458], ["C", 0.8333, 0.5, 0.458], ["C", 0.0, 0.8333, 0.458], ["C", 0.0, 0.3333, 0.458], ["Si", 0.1667, 0.6667, 0.4182], ["Si", 0.3333, 0.0, 0.4182], ["Si", 0.1667, 0.1667, 0.4182], ["Si", 0.3333, 0.5, 0.4182], ["Si", 0.5, 0.8333, 0.4182], ["Si", 0.5, 0.3333, 0.4182], ["Si", 0.6667, 0.6667, 0.4182], ["Si", 0.8333, 0.0, 0.4182], ["Si", 0.6667, 0.1667, 0.4182], ["Si", 0.8333, 0.5, 0.4182], ["Si", 0.0, 0.8333, 0.4182], ["Si", 0.0, 0.3333, 0.4182], ["C", 1.0, 0.5, 0.4051], ["C", 0.1667, 0.8333, 0.4051], ["C", 0.0, 0.0, 0.4051], ["C", 0.1667, 0.3333, 0.4051], ["C", 0.3333, 0.6667, 0.4051], ["C", 0.3333, 0.1667, 0.4051], ["C", 0.5, 0.5, 0.4051], ["C", 0.6667, 0.8333, 0.4051], ["C", 0.5, 1.0, 0.4051], ["C", 0.6667, 0.3333, 0.4051], ["C", 0.8333, 0.6667, 0.4051], ["C", 0.8333, 0.1667, 0.4051], ["Si", 1.0, 0.5, 0.3652], ["Si", 0.1667, 0.8333, 0.3652], ["Si", 0.0, 0.0, 0.3652], ["Si", 0.1667, 0.3333, 0.3652], ["Si", 0.3333, 0.6667, 0.3652], ["Si", 0.3333, 0.1667, 0.3652], ["Si", 0.5, 0.5, 0.3652], ["Si", 0.6667, 0.8333, 0.3652], ["Si", 0.5, 1.0, 0.3652], ["Si", 0.6667, 0.3333, 0.3652], ["Si", 0.8333, 0.6667, 0.3652], ["Si", 0.8333, 0.1667, 0.3652], ["C", 0.1667, 0.6667, 0.3519], ["C", 0.3333, 0.0, 0.3519], ["C", 0.1667, 0.1667, 0.3519], ["C", 0.3333, 0.5, 0.3519], ["C", 0.5, 0.8333, 0.3519], ["C", 0.5, 0.3333, 0.3519], ["C", 0.6667, 0.6667, 0.3519], ["C", 0.8333, 0.0, 0.3519], ["C", 0.6667, 0.1667, 0.3519], ["C", 0.8333, 0.5, 0.3519], ["C", 0.0, 0.8333, 0.3519], ["C", 0.0, 0.3333, 0.3519], ["H", 0.1667, 0.6667, 0.3294], ["H", 0.3333, 0.0, 0.3294], ["H", 0.1667, 0.1667, 0.3294], ["H", 0.3333, 0.5, 0.3294], ["H", 0.5, 0.8333, 0.3294], ["H", 0.5, 0.3333, 0.3294], ["H", 0.6667, 0.6667, 0.3294], ["H", 0.8333, 0.0, 0.3294], ["H", 0.6667, 0.1667, 0.3294], ["H", 0.8333, 0.5, 0.3294], ["H", 0.0, 0.8333, 0.3294], ["H", 0.0, 0.3333, 0.3294], ["Si", 0.0, 0.5022, 0.002], ["Si", 0.1619, 0.8293, 0.0034], ["Si", 0.9981, 0.0005, 0.9981], ["Si", 0.1708, 0.3354, 0.9995], ["Si", 0.3311, 0.6685, 0.0012], ["Si", 0.3353, 0.1611, 0.0], ["Si", 0.4944, 0.4944, 0.9994], ["Si", 0.6647, 0.8364, 0.9963], ["Si", 0.4996, 0.0001, 0.0015], ["Si", 0.6684, 0.3366, 0.0005], ["Si", 0.8364, 0.6667, 0.0004], ["Si", 0.8311, 0.1666, 0.997], ["C", 0.1651, 0.6654, 0.0152], ["C", 0.331, 0.9962, 0.014], ["C", 0.1691, 0.1671, 0.0116], ["C", 0.3336, 0.5007, 0.0133], ["C", 0.5009, 0.8343, 0.0131], ["C", 0.4976, 0.3313, 0.013], ["C", 0.6651, 0.6653, 0.0098], ["C", 0.8314, 0.0003, 0.0117], ["C", 0.6665, 0.1673, 0.0129], ["C", 0.8345, 0.5017, 0.0146], ["C", 0.9977, 0.8349, 0.014], ["C", 0.0015, 0.3336, 0.0113], ["Si", 0.1662, 0.6661, 0.0541], ["Si", 0.3329, 0.9994, 0.0536], ["Si", 0.1672, 0.1668, 0.0524], ["Si", 0.3333, 0.4997, 0.0531], ["Si", 0.5011, 0.8341, 0.0528], ["Si", 0.4991, 0.3329, 0.0529], ["Si", 0.6664, 0.6667, 0.052], ["Si", 0.8322, 0.9998, 0.0518], ["Si", 0.6671, 0.1664, 0.0527], ["Si", 0.8336, 0.5005, 0.0536], ["Si", 0.9989, 0.8337, 0.0533], ["Si", 0.0002, 0.3329, 0.0524], ["C", 0.1667, 0.5, 0.0662], ["C", 0.3333, 0.8333, 0.0662], ["C", 0.1667, 1.0, 0.0662], ["C", 0.3333, 0.3333, 0.0662], ["C", 0.5, 0.6667, 0.0662], ["C", 0.5, 0.1667, 0.0662], ["C", 0.6667, 0.5, 0.0662], ["C", 0.8333, 0.8333, 0.0662], ["C", 0.6667, 1.0, 0.0662], ["C", 0.8333, 0.3333, 0.0662], ["C", 0.0, 0.6667, 0.0662], ["C", 0.0, 0.1667, 0.0662], ["Si", 0.1667, 0.5, 0.1061], ["Si", 0.3333, 0.8333, 0.1061], ["Si", 0.1667, 1.0, 0.1061], ["Si", 0.3333, 0.3333, 0.1061], ["Si", 0.5, 0.6667, 0.1061], ["Si", 0.5, 0.1667, 0.1061], ["Si", 0.6667, 0.5, 0.1061], ["Si", 0.8333, 0.8333, 0.1061], ["Si", 0.6667, 1.0, 0.1061], ["Si", 0.8333, 0.3333, 0.1061], ["Si", 0.0, 0.6667, 0.1061], ["Si", 0.0, 0.1667, 0.1061], ["C", 0.1667, 0.6667, 0.1194], ["C", 0.3333, 0.0, 0.1194], ["C", 0.1667, 0.1667, 0.1194], ["C", 0.3333, 0.5, 0.1194], ["C", 0.5, 0.8333, 0.1194], ["C", 0.5, 0.3333, 0.1194], ["C", 0.6667, 0.6667, 0.1194], ["C", 0.8333, 0.0, 0.1194], ["C", 0.6667, 0.1667, 0.1194], ["C", 0.8333, 0.5, 0.1194], ["C", 0.0, 0.8333, 0.1194], ["C", 0.0, 0.3333, 0.1194], ["Si", 0.1667, 0.6667, 0.1592], ["Si", 0.3333, 0.0, 0.1592], ["Si", 0.1667, 0.1667, 0.1592], ["Si", 0.3333, 0.5, 0.1592], ["Si", 0.5, 0.8333, 0.1592], ["Si", 0.5, 0.3333, 0.1592], ["Si", 0.6667, 0.6667, 0.1592], ["Si", 0.8333, 0.0, 0.1592], ["Si", 0.6667, 0.1667, 0.1592], ["Si", 0.8333, 0.5, 0.1592], ["Si", 0.0, 0.8333, 0.1592], ["Si", 0.0, 0.3333, 0.1592], ["C", 1.0, 0.5, 0.1723], ["C", 0.1667, 0.8333, 0.1723], ["C", 0.0, 0.0, 0.1723], ["C", 0.1667, 0.3333, 0.1723], ["C", 0.3333, 0.6667, 0.1723], ["C", 0.3333, 0.1667, 0.1723], ["C", 0.5, 0.5, 0.1723], ["C", 0.6667, 0.8333, 0.1723], ["C", 0.5, 1.0, 0.1723], ["C", 0.6667, 0.3333, 0.1723], ["C", 0.8333, 0.6667, 0.1723], ["C", 0.8333, 0.1667, 0.1723], ["Si", 1.0, 0.5, 0.2122], ["Si", 0.1667, 0.8333, 0.2122], ["Si", 0.0, 0.0, 0.2122], ["Si", 0.1667, 0.3333, 0.2122], ["Si", 0.3333, 0.6667, 0.2122], ["Si", 0.3333, 0.1667, 0.2122], ["Si", 0.5, 0.5, 0.2122], ["Si", 0.6667, 0.8333, 0.2122], ["Si", 0.5, 1.0, 0.2122], ["Si", 0.6667, 0.3333, 0.2122], ["Si", 0.8333, 0.6667, 0.2122], ["Si", 0.8333, 0.1667, 0.2122], ["C", 0.1667, 0.6667, 0.2255], ["C", 0.3333, 0.0, 0.2255], ["C", 0.1667, 0.1667, 0.2255], ["C", 0.3333, 0.5, 0.2255], ["C", 0.5, 0.8333, 0.2255], ["C", 0.5, 0.3333, 0.2255], ["C", 0.6667, 0.6667, 0.2255], ["C", 0.8333, 0.0, 0.2255], ["C", 0.6667, 0.1667, 0.2255], ["C", 0.8333, 0.5, 0.2255], ["C", 0.0, 0.8333, 0.2255], ["C", 0.0, 0.3333, 0.2255], ["H", 0.1667, 0.6667, 0.248], ["H", 0.3333, 0.0, 0.248], ["H", 0.1667, 0.1667, 0.248], ["H", 0.3333, 0.5, 0.248], ["H", 0.5, 0.8333, 0.248], ["H", 0.5, 0.3333, 0.248], ["H", 0.6667, 0.6667, 0.248], ["H", 0.8333, 0.0, 0.248], ["H", 0.6667, 0.1667, 0.248], ["H", 0.8333, 0.5, 0.248], ["H", 0.0, 0.8333, 0.248], ["H", 0.0, 0.3333, 0.248], ["O", 0.4889, 0.4042, 0.8854], ["P", 0.8899, 0.8219, 0.6337], ["O", 0.3482, 0.3138, 0.8143], ["P", 0.011, 0.6734, 0.9541], ["O", 0.5285, 0.4947, 0.6149], ["O", 0.0002, 0.9486, 0.898], ["O", 0.182, 0.3103, 0.7182], ["P", 0.2941, 0.7349, 0.7089], ["O", 0.4684, 0.9937, 0.6105], ["O", 0.616, 0.2692, 0.8686], ["O", 0.9973, 0.3638, 0.7454], ["O", 0.5431, 0.8182, 0.846], ["O", 0.5218, 0.8087, 0.7538], ["O", 0.0924, 0.6837, 0.79], ["P", 0.0029, 0.3366, 0.6259], ["O", 0.3509, 0.1388, 0.9651], ["O", 0.9105, 0.167, 0.7095], ["O", 0.0004, 0.5294, 0.9663], ["P", 0.5699, 0.9343, 0.8705], ["O", 0.1376, 0.3334, 0.6121], ["O", 0.3437, 0.5319, 0.9242], ["O", 0.1588, 0.3894, 0.8218], ["O", 0.8052, 0.9159, 0.7252], ["La", 0.3713, 0.1241, 0.7953], ["O", 0.4787, 0.0217, 0.766], ["O", 0.5342, 0.463, 0.7015], ["La", 0.7897, 0.3371, 0.9291], ["O", 0.1399, 0.8035, 0.9685], ["O", 0.6936, 0.9774, 0.683], ["O", 0.3075, 0.6235, 0.8669], ["O", 0.8566, 0.6891, 0.6121], ["O", 0.3137, 0.4668, 0.778], ["O", 0.756, 0.7028, 0.6964], ["O", 0.5349, 0.1731, 0.926], ["O", 0.3873, 0.6932, 0.6915], ["O", 0.6711, 0.5099, 0.8456], ["O", 0.4634, 0.4698, 0.9638], ["O", 0.3188, 0.6701, 0.9678], ["La", 0.1437, 0.8806, 0.8854], ["O", 0.4044, 0.9008, 0.7194], ["O", 0.4849, 0.0001, 0.9659], ["O", 0.9408, 0.7852, 0.737], ["O", 0.025, 0.6695, 0.9231], ["La", 0.898, 0.0402, 0.9252], ["O", 0.0838, 0.6694, 0.8452], ["O", 0.3445, 0.9669, 0.655], ["O", 0.2198, 0.9088, 0.8209], ["O", 0.1571, 0.0497, 0.713], ["P", 0.6825, 0.2256, 0.8433], ["P", 0.1928, 0.1662, 0.7327], ["O", 0.4579, 0.2921, 0.6517], ["P", 0.512, 0.9374, 0.7453], ["P", 0.3012, 0.4244, 0.8086], ["O", 0.3202, 0.1167, 0.6118], ["P", 0.7971, 0.7614, 0.7276], ["O", 0.2219, 0.317, 0.8781], ["O", 0.928, 0.265, 0.9027], ["O", 0.3575, 0.6755, 0.6123], ["O", 0.4287, 0.9176, 0.8795], ["P", 0.3277, 0.2806, 0.8905], ["O", 0.9968, 0.8402, 0.6549], ["O", 0.2485, 0.6393, 0.7358], ["La", 0.4279, 0.5563, 0.7355], ["O", 0.9608, 0.9597, 0.6119], ["O", 0.3104, 0.1371, 0.8834], ["O", 0.8321, 0.1776, 0.9631], ["O", 0.6722, 0.0534, 0.7326], ["O", 0.7889, 0.4914, 0.7061], ["O", 0.3055, 0.9395, 0.9286], ["O", 0.0001, 0.0017, 0.9646], ["O", 0.1931, 0.3466, 0.9634], ["O", 0.0027, 0.3378, 0.6565], ["La", 0.0046, 0.6024, 0.7382], ["O", 0.742, 0.7913, 0.6434], ["O", 0.3148, 0.2882, 0.925], ["O", 0.6533, 0.9145, 0.8943], ["O", 0.5855, 0.1869, 0.8182], ["O", 0.158, 0.7267, 0.6985], ["P", 0.0279, 0.257, 0.7326], ["O", 0.3138, 0.7341, 0.8183], ["P", 0.6868, 0.5279, 0.691], ["P", 0.4165, 0.0695, 0.9449], ["O", 0.6746, 0.0798, 0.8551], ["O", 0.6956, 0.5172, 0.6575], ["O", 0.8664, 0.2008, 0.6119], ["O", 0.6603, 0.3568, 0.6146], ["O", 0.6757, 0.6674, 0.7471], ["P", 0.3299, 0.4171, 0.9439], ["O", 0.6634, 0.9078, 0.6066], ["O", 0.1939, 0.8505, 0.6106], ["O", 0.8708, 0.67, 0.965], ["O", 0.0467, 0.1459, 0.7516], ["O", 0.425, 0.5769, 0.8244], ["P", 0.5738, 0.4044, 0.6352], ["O", 0.7484, 0.4924, 0.8968], ["O", 0.3194, 0.2281, 0.7524], ["O", 0.8397, 0.3279, 0.8395], ["La", 0.5309, 0.817, 0.6447], ["P", 0.6434, 0.4363, 0.8726], ["P", 0.1606, 0.7438, 0.8181], ["O", 0.6783, 0.3564, 0.9675], ["P", 0.7621, 0.0197, 0.7105], ["O", 0.0029, 0.472, 0.6117], ["P", 0.327, 0.9836, 0.625], ["La", 0.4501, 0.7887, 0.9314], ["O", 0.6496, 0.8406, 0.9621], ["P", 0.3876, 0.6819, 0.84], ["La", 0.0605, 0.4044, 0.8657]]}, "definitions": "The barrier for holes is the channel's valence edge less the insulator's, and that for electrons is the insulator's conduction edge less the channel's. By our own rule, the glass's valence edge passes over one filled level for every 20 anions, which in oxides usually puts it 0.2 to 0.7 eV under the highest, and with nitrogen can put it further. Its conduction edge passes over up to as many empty levels that are spread over fewer than ten atoms.", "run_times": ["r²SCAN and HSE06 on the channel's crystal (8 atoms): 8 s on 16 vCPUs (Intel Xeon).", "melt, quench and vibrations of the glass with PET-MAD, 6 runs (109 atoms): 2,513 to 5,210 s each on 4 vCPUs (AMD EPYC).", "r²SCAN relaxation of the glass in the DFT code, 6 runs (109 atoms): 321 to 1,168 s each on 16 vCPUs (AMD EPYC, Intel Xeon).", "levels of the glass in the DFT code, once with HSE06 and twice with dielectric-dependent PBE0, 6 runs (109 atoms): 305 to 1,242 s each on 16 vCPUs (AMD EPYC, Intel Xeon).", "melt and quench of the insulator on the channel with PET-MAD, 10 runs (276 atoms): 651 to 3,178 s each on 16 vCPUs (AMD EPYC, Intel Xeon).", "r²SCAN relaxation of the stack in the DFT code, 10 runs (372 atoms): 273 to 530 s each on 16 vCPUs (AMD EPYC, Intel Xeon)."]}